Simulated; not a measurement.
{"formula": "SrTe", "space_group": "Fm-3m", "property": "the elastic constants, and the bulk, shear and Young's moduli", "method": {"name": "small strains, starting from the crystal as relaxed in vdW-DF-cx", "program": "VASP 6.6.1", "run_in": "vdW-DF-cx", "as_run": ["VASP strained the relaxed crystal, in vdW-DF-cx."], "in_general": "The cell is strained slightly along each independent direction, its atoms are relaxed, and the elastic constants are read from the stresses, in the ground state's own method and magnetic order. The moduli are Hill's means for a dense polycrystal at 0 K. They say how a perfect crystal gives at first, and nothing of when it yields or breaks. Our DFT code, VASP or ABINIT gives the forces and stresses, and our own scripts fit the constants to them. Outside our DFT code they also relax the atoms, and they correct VASP's stress for its cutoff."}, "notes": ["VASP strained the relaxed crystal, in vdW-DF-cx."], "structure": {"cell": {"a": 6.628}, "sites": [["Sr", "4a", 0, 0, 0], ["Te", "4b", 0.5, 0.5, 0.5]], "relaxed_in": "vdW-DF-cx", "starting_structure": "a calculated one from the Materials Project"}, "values": {"bulk_modulus_in_GPa": 36, "shear_modulus_in_GPa": 22, "Young's_modulus_in_GPa": 55}, "notes_on_the_results": {"notes": ["Elastic constants in GPa (atoms relaxed under strains of about 1%): C₁₁ = 88.5, C₁₂ = 9.1, C₄₄ = 14.8.", "A polycrystal, by Hill's mean: bulk modulus 35.6 GPa, shear modulus 22.2 GPa, Young's modulus 55.2 GPa, Poisson's ratio 0.24."]}, "run_times": {"this_calculation": ["The learned potential PET-OMat, finite-difference Hessian to precondition DFT's relaxation, 2 runs (2 atoms): 1 s each on 4 vCPUs (AMD EPYC).", "VASP, vdW-DF-cx relaxation in a fixed cell for the elastic constants, 2 runs (2 atoms, 6×6×6 k-mesh, 1 step): 19 to 36 s each on 16 vCPUs (AMD EPYC).", "Together these used 15 vCPU-minutes."]}}